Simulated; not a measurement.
{"formula": "LaWN3", "space_group": "Ama2", "property": "elastic stiffness", "method": {"name": "r²SCAN, from the stresses under strains of about 1% with the atoms relaxed, at 0 K", "program": "dft", "known_error": "In our tests of r²SCAN on semiconductors and insulators without moments, the bulk modulus was typically 6% from the measured one (167 crystals), and the shear modulus 4%, mostly too high (57)."}, "notes": ["The constants are the independent ones, in Voigt's notation, with x along a and y in the plane of a and b.", "The first three moduli are a polycrystal's, as Hill's means of Reuss's and Voigt's bounds, and they give the sound speeds and the Debye temperature. The hydrostatic bulk modulus is a single crystal's, in the limit of zero pressure. The minimum conductivity is Cahill's estimate of what vibrations alone would carry in the same solid fully disordered, at high temperature, and isn't the crystal's.", "An elastically stable crystal can still have unstable vibrations.", "The values leave out spin–orbit coupling.", "The remaining notes are on the crystal's structure and ground state.", "The gap in r²SCAN is typically 20 to 30% too narrow, by our tests."], "caution": "Some of these results are doubtful; see the notes after them.", "structure": {"cell": {"a": 3.939, "b": 14.518, "c": 5.814}, "sites": [["La", "4b", 0.25, 0.1796, 0], ["W", "4b", 0.25, 0.4122, 0.0408], ["N", "4b", 0.25, 0.0558, 0.5877], ["N", "4b", 0.25, 0.3173, 0.2492], ["N", "4b", 0.25, 0.3519, 0.7693]], "relaxed_in": "r²SCAN", "starting_structure": "a calculated one from the Alexandria database"}, "values": {"bulk_modulus_GPa": 92.2, "shear_modulus_GPa": 54.4, "young_modulus_GPa": 136, "poisson_ratio": 0.25, "elastically_stable": true, "elastic_constants_GPa": {"C11": 276, "C12": 91.7, "C13": 74.4, "C22": 147, "C23": 9.6, "C33": 158, "C44": 18.9, "C55": 83.9, "C66": 82.3}, "density_g_per_cm3": 7.29, "hydrostatic_bulk_modulus_GPa": 80.8, "bulk_modulus_bounds_GPa": [80.8, 104], "shear_modulus_bounds_GPa": [44.8, 64.0], "universal_anisotropy_index": 2.4, "bulk_over_shear_modulus": 1.69, "young_moduli_along_x_y_z_GPa": [189, 115, 136], "linear_compressibilities_along_x_y_z_per_TPa": [-0.17, 6.52, 6.02], "longitudinal_sound_speed_km_per_s": 4.75, "transverse_sound_speed_km_per_s": 2.73, "mean_sound_speed_km_per_s": 3.03, "debye_temperature_K": 354, "minimum_lattice_thermal_conductivity_W_per_m_K": 0.87}, "ground_state": {"method": "r²SCAN", "program": "dft", "energy_above_hull_meV_per_atom": 30, "magnetic_order": "none"}, "notes_on_the_results": {"notes": ["The crystal is so anisotropic that its polycrystal's shear modulus, and what follows from that, is only a rough guide.", "The remaining notes are on the crystal's structure and ground state.", "The crystal lies 30 meV per atom above another structure of this formula, one from the Materials Project in space group R3c."]}, "run_times": {"this_property": ["r²SCAN relaxation in a fixed cell for the elastic constants, 6 runs (10 atoms, 120 k-points, 6 steps): 14 to 47 s each on 16 vCPUs (Intel Xeon), summing to 2.4 min.", "r²SCAN relaxation in a fixed cell for the elastic constants (10 atoms, 120 k-points, 2 steps): 19 s on 4 vCPUs (Intel Xeon).", "Together these used 40 vCPU-minutes."]}}